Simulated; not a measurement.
{"formula": "ZrPdGa", "space_group": "P-6m2", "property": "relaxed structure and formation energy", "method": {"name": "r²SCAN", "program": "dft", "known_error": "On alloys and other crystals with few anions or none in our tests, it missed measured formation enthalpies by 0.05 eV per atom and volumes by 1.5% on average. Its competing phases and elements may have used any of our builds. Put on one zero, their energies agreed within 0.13 meV per atom in nine of ten, but about one magnetic run in fifty ended in another state."}, "notes": ["A learned potential took the relaxation's first steps, and DFT finished it. No distortion of lower symmetry was looked for, except any that an order of spins or orbitals brings, so the crystal may be unstable against one.", "The hull is built from a list of measured and predicted phases of these elements, in the same method. Most of those were relaxed by a learned potential and then loosely by DFT, which in a few left the potential's cell as it was.", "In our tests the cohesive energies of 22 transition metals missed by 0.4 eV per atom on average, and a compound carries its elements' errors in proportion.", "The states at the Fermi level are averaged over about 0.1 eV.", "The formation energy is relative to ω-Zr (lower in r²SCAN than its usual form), fcc Pd (ferromagnetic in r²SCAN, unlike the real metal; the moments lower that metal by about 10 meV per Pd atom) and α-Ga."], "caution": "Some of these results are doubtful; see the notes after them.", "structure": {"cell": {"a": 4.405, "c": 3.1}, "sites": [["Zr", "1a", 0, 0, 0], ["Pd", "1d", "1/3", "2/3", 0.5], ["Ga", "1f", "2/3", "1/3", 0.5]], "relaxed_in": "r²SCAN", "before_relaxation": {"source": "a calculated one, made by putting other elements into a structure from the Materials Project or the Crystallography Open Database and relaxing it with the learned potential PET-OMat", "space_group": "P-6m2", "cell": {"a": 4.458, "c": 3.047}, "sites": [["Zr", "1a", 0, 0, 0], ["Pd", "1d", "1/3", "2/3", 0.5], ["Ga", "1f", "2/3", "1/3", 0.5]]}}, "values": {"formation_energy_eV_per_atom": -0.754, "energy_above_hull_meV_per_atom": 60, "cohesive_energy_eV_per_atom": 4.96, "band_gap_eV": 0.0, "states_at_fermi_level_per_eV_per_atom": 0.63, "unenhanced_sommerfeld_coefficient_mJ_per_K2_per_mol_of_atoms": 1.48, "density_g_per_cm3": 8.52, "volume_Å3_per_atom": 17.36, "magnetic_order": "antiferromagnetic", "kind_of_order_is_decided_in_this_method": false, "net_moment_μB_per_formula_unit": 0.0, "dimensions_of_bonding": 3, "is_polar": false, "nearest_neighbours_Å": {"Pd–Ga": 2.54, "Zr–Pd": 2.98}, "neighbours": {"Zr": "6 Pd at 2.98 Å, 6 Ga at 2.98 Å and 2 Zr at 3.10 Å", "Pd": "3 Ga at 2.54 Å, 6 Zr at 2.98 Å and 2 Pd at 3.10 Å", "Ga": "3 Pd at 2.54 Å, 6 Zr at 2.98 Å and 2 Ga at 3.10 Å"}, "lowest_mixture_of_other_formulas": [{"formula": "Zr2PdGa2", "space_group": "P4/mbm", "share_of_atoms": 0.556, "formation_energy_eV_per_atom": -0.766, "structure_is_from": "Alexandria"}, {"formula": "Pd2ZrGa", "space_group": "P6_3/mmc", "share_of_atoms": 0.444, "formation_energy_eV_per_atom": -0.784, "structure_is_from": "Alexandria"}], "energy_above_that_mixture_meV_per_atom": 20}, "notes_on_the_results": {"notes": ["The crystal lies 60 meV per atom above another structure of this formula, one built by analogy with a form of HfPdGe, in space group P2_1/m. That structure has a formation energy of −0.814 eV per atom and 17.2 Å³ per atom, and is listed with 18 atoms in its primitive cell. On its own mesh of k-points, that structure's gap is zero in r²SCAN.", "The magnetic order is undecided, since the lowest states are too close to rank with confidence. DFT often gives a metal weak moments that the real one lacks, so this one's may not be real."]}, "run_times": {"relaxation_and_ground_state": ["The learned potential PET-MAD, first guess at the structure, which DFT may not use (3 atoms): 9 s on 4 vCPUs (AMD EPYC).", "r²SCAN single point, 11 runs: from 5 s (3 atoms, 704 k-points, light settings) to 38 s (6 atoms, 352 k-points, spin-polarised, light settings) on 4 vCPUs (Intel Xeon), summing to 2.6 min.", "r²SCAN single point (6 atoms, 2,688 k-points, spin-polarised): 29 s on 16 vCPUs (Intel Xeon).", "r²SCAN relaxation, 4 runs (3 atoms): from 9 s (972 k-points, 5 steps) to 36 s (972 k-points, spin-polarised, 5 steps) on 4 vCPUs (Intel Xeon), summing to 91 s.", "r²SCAN relaxation, 5 runs: from 16 s (3 atoms, 4,725 k-points, spin-polarised, 2 steps) to 47 s (3 atoms, 4,725 k-points, spin-polarised, 5 steps) on 16 vCPUs (Intel Xeon), summing to 2.4 min.", "r²SCAN single point with band energies (6 atoms, 2,688 k-points, bands at 366 k-points, spin-polarised): 50 s on 16 vCPUs (Intel Xeon).", "Together these used 77 vCPU-minutes."]}}